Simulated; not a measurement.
{"formula": "La12YSn3", "space_group": "P4/mmm", "property": "surface energy and work function", "of": {"face": "(0 0 1)", "terminations": ["LaSn, with 2 La at 2.53 Å, LaSn at 5.03 Å, 2 La at 7.54 Å and LaSn at 10.06 Å beneath it as cut", "2 La, with LaY at 2.73 Å beneath it as cut"]}, "method": {"name": "r²SCAN on a slab", "program": "dft", "known_error": "In our r²SCAN tests on four faces of Fe and Ni, work functions were 0.25 to 1.0 eV too low, and Fe's mean surface energy matched measurement; other magnets' are untested."}, "notes": ["The slab was started in the crystal's magnetic order, and no other was tried at the face.", "The surface stress is rough: in our test on one face of a metal, it went from 0.8 to 1.9 N/m with the mesh and the thickness.", "The moments are sizes, for each element's outermost atoms, however deep those lie. Each is within a sphere whose radius is about 0.4 of its atom's shortest bond, so a change in that bond at the face changes the value by that alone.", "The cut breaks 15.5 La–La (3.59 Å) and 15.5 La–Sn (3.60 Å) bonds per nm², for the two new faces together.", "The slab's two sides differ, so its energy and stress are their means, and any pair of numbers is in the order of the terminations.", "The slab is bare and stoichiometric. A learned potential (PET-OMat) chose its cut and starting positions, from which r²SCAN relaxed it, with its middle held. A reconstruction may have been missed, and no other thickness was tried.", "The values leave out spin–orbit coupling.", "The remaining notes are on the crystal's structure and ground state.", "r²SCAN can give a metal moments that are too large, or that the real one lacks, and can choose the wrong order."], "structure": {"cell": {"a": 5.088, "c": 20.6}, "sites": [["La", "1a", 0, 0, 0], ["La", "1b", 0, 0, 0.5], ["La", "2g", 0, 0, 0.2555], ["La", "4i", 0, 0.5, 0.1324], ["La", "4i", 0, 0.5, 0.3784], ["Y", "1c", 0.5, 0.5, 0], ["Sn", "1d", 0.5, 0.5, 0.5], ["Sn", "2h", 0.5, 0.5, 0.2561]], "relaxed_in": "r²SCAN", "starting_structure": "a calculated one from the Alexandria database", "slab": {"atoms": 32, "thickness_A": 41.2, "surface_cell": {"a": 5.09, "b": 5.09, "gamma": 90.0}}}, "values": {"mean_surface_energy_J_per_m2": 0.73, "work_function_eV": [2.66, 2.93], "mean_tensile_surface_stress_averaged_over_directions_N_per_m": 1.3, "outer_atoms_move_out_from_slab_middle_A": [{"La": 0.4, "Sn": -0.1}, {"La": -0.1}], "moment_within_spheres_of_topmost_atoms_μB": [{"La": 0.12}, {"La": 0.33}], "their_moment_within_spheres_in_the_crystal_μB": [{"La": 0.29}, {"La": 0.11}]}, "ground_state": {"method": "r²SCAN", "program": "dft", "energy_above_hull_meV_per_atom": 29, "magnetic_order": "antiferromagnetic"}, "notes_on_the_results": {"notes": ["Another cut of this face gives 0.78 J/m², as the mean of its two sides."]}, "run_times": {"this_property": ["The learned potential PET-OMat, first guess at the structure, which DFT may not use (32 atoms): 8 s on 4 vCPUs (AMD EPYC).", "The learned potential PET-OMat, screening and relaxations of candidate slabs, 3 runs (at most 96 atoms): from 43 s (1 face) to 3.2 min (10 faces) on 16 vCPUs, summing to 5.1 min.", "r²SCAN relaxation in a fixed cell, 2 runs (32 atoms, 64 k-points, spin-polarised, cell with vacuum, 4 steps): 7.8 to 9.7 min each on 16 vCPUs (Intel Xeon).", "r²SCAN relaxation in a fixed cell (96 atoms, 8 k-points, spin-polarised, cell with vacuum, 8 steps): 38 min on 32 vCPUs (Intel Xeon).", "r²SCAN single point, 4 runs (32 atoms, spin-polarised): from 5.9 min (242 k-points) to 20 min (121 k-points, cell with vacuum) on 16 vCPUs (Intel Xeon), summing to 47 min.", "r²SCAN single point (96 atoms, 22 k-points, spin-polarised, cell with vacuum): 20 min on 32 vCPUs (Intel Xeon).", "r²SCAN relaxation in a fixed cell, with its SCF unconverged, 2 runs (96 atoms, 8 k-points, spin-polarised, cell with vacuum): 3.6 to 6.9 h each on 32 vCPUs (Intel Xeon).", "r²SCAN relaxation in a fixed cell, out of memory (96 atoms, 8 k-points, spin-polarised, cell with vacuum): 5 s on 32 vCPUs (Intel Xeon).", "r²SCAN relaxation in a fixed cell, unfinished (96 atoms, 8 k-points, spin-polarised, cell with vacuum): 5.0 h on 32 vCPUs (Intel Xeon).", "Together these used 548 vCPU-hours.", "These runs were for 5 cuts of its faces together."]}}